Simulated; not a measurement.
{"formula": "ZnGa5O8", "space_group": "F-43m", "property": "Bader charges", "method": {"name": "r²SCAN, with Bader's analysis of the density", "program": "our DFT code", "known_error": "In our tests on over 100 crystals, our DFT code's and VASP's mean charges of an element differed by 0.01 e in the median, and by about 0.3 e at most, in perchlorates, where our DFT code's match a calculation with all the electrons."}, "notes": ["Sites are numbered by element in the order of the structure's list, and are given only where an element's atoms differ by 0.05 e or more.", "A Bader charge is not an oxidation state: in a salt it's usually smaller, and in an alloy it also counts how the atoms share the space.", "Our own script averages the atoms' charges, and gives any maximum of the density on a bond between two like atoms of a non-metal or metalloid to those atoms.", "Electrons between the atoms, as in an electride, count as an atom's unless the density has a maximum there."], "structure": {"cell": {"a": 8.405}, "sites": [["Zn", "4a", 0, 0, 0], ["Ga", "4c", 0.25, 0.25, 0.25], ["Ga", "16e", 0.6262, 0.6262, 0.6262], ["O", "16e", 0.3855, 0.3855, 0.3855], ["O", "16e", 0.8631, 0.8631, 0.8631]], "relaxed_in": "r²SCAN", "starting_structure": "a calculated one from the Alexandria database"}, "values": {"mean_charges_e": {"Zn": 1.29, "Ga": 1.88, "O": -1.34}, "charges_of_unlike_sites_e": {"Ga1": 1.64, "Ga2": 1.94}, "mean_basin_volumes_Å3": {"Zn": 11.1, "Ga": 8.0, "O": 12.1}}, "ground_state": {"method": "r²SCAN", "program": "our DFT code", "energy_above_hull_meV_per_atom": 103, "magnetic_order": "none"}, "run_times": {"this_property": ["Our DFT code, r²SCAN single point with Bader charges (14 atoms, 9×9×9 k-mesh): 24 s on 4 vCPUs (AMD EPYC)."]}}